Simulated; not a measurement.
{"material": "Sc₃RuC₄ on InAlAs₂(001)", "family": "metallic compounds on III–V and II–VI semiconductors", "design": {"semiconductor": "InAlAs2", "face": "(001)", "contact": "Sc3RuC4"}, "name": "Sc₃RuC₄ on InAlAs₂(001)", "semiconductor": "InAlAs2", "semiconductor_face": "(001)", "contact": "Sc3RuC4", "contact_structure": "relaxed from COD 4302610", "contact_space_group": "Immm", "spin": "none, so any magnetic order is left out", "terminating_element": null, "segregated_element": null, "method": "Periodic cells of alternating semiconductor and contact, each with two interfaces and its own orientation of the contact, which takes the strain. The learned potential PET-MAD chose each cell's endings and arrangement. Our DFT code then relaxed all but the semiconductor's middle in r²SCAN (PAW, 480 eV). A barrier joins r²SCAN's Fermi level to the bulk's HSE06 band edges through the electrostatic potential in that middle, with spin–orbit coupling in the valence edge. It and the interface energy are means of the cell's two interfaces. The interface energy is against the bulk semiconductor and the strained contact, whose strain energy is the learned potential's, at the chemical potentials given, which are in the middle of any range that is left free, and against the pure element for any added atoms. That with no reservoir has each cell at the potentials that favour it least, of those that the two crystals allow with the difference between the two mixed elements held as given. A relaxation has settled once its forces are under 0.12 eV/Å and the next step promises under 0.03 eV, or once they are under 0.35 eV/Å and two steps have gained under 0.03 eV.", "check_against_measurements": {"summary": "This method failed its comparison with measurements on such contacts. Against 47 published barriers of cleanly laid contacts on III–V crystals, nearly all pure metals and two on an antimony-covered face, it was 0.30 eV off (root mean square), and 0.19 eV too low on average. The difference between two contacts on one crystal was 0.22 eV off, which is worse than the 0.17 eV of predicting none, though the difference between two semiconductors under one metal did beat that. These compounds, the ordered alloys and interface energies are unchecked. So these values are this method's, and aren't known to be a real contact's.", "properties": {}}, "notes": ["arsenic's chemical potential is against its layers as r²SCAN relaxed them, which lie much further apart than in grey arsenic", "every interface is clean and at 0 K; the search lets the outer 3 to 4 Å of each crystal mix, which for a reactive metal can take up most or all of the contact, as that may be only 11 Å thick", "the search is short and can miss the lowest arrangement, and the barriers have no image lowering or band bending", "the k-mesh is shifted to leave out the zone's centre, so states at a band's very edge aren't sampled; a negative barrier means that the Fermi level lies in the band, and its size is rough", "VASP supplied the band edges' small steps from the k-mesh to the true extrema, and the spin–orbit shift", "the two mixed elements' chemical potentials differ as the energies of formation of InAs and AlAs do, or as nearly as the contact allows", "InAlAs₂ is an ordered crystal, which stands for the alloy with equal parts"], "caution": "Some of these results are doubtful; see the notes after them.", "electron_barrier_eV": 0.5, "hole_barrier_eV": 0.86, "hse06_band_gap_eV": 1.36, "interface_energy_J_per_m2": -0.16, "interface_energy_with_no_reservoir_J_per_m2": 1.18, "values_are": "means over the cells", "cells_without_a_result": 0, "barrier_standard_error_eV": 0.23, "barrier_standard_error_is": "from these cells' scatter", "chemical_potentials_against_the_elements_eV": {"In": -0.37, "Al": -0.85, "As": -0.37, "Sc": -0.59, "Ru": -1.76, "C": -0.44}, "cells": [{"contact_face": "(001)", "contact_strains_percent": [5.1, -5.3], "area_angstrom2": 103.6, "formula": "C57Al24As56In24Ru14Sc57", "electron_barrier_eV": 0.73, "hole_barrier_eV": 0.63, "interface_energy_J_per_m2": -0.55, "k_mesh": [4, 2, 1], "largest_force_eV_per_angstrom": 0.088, "relaxation_settled": true, "thickest_mixed_layer_angstrom": 2.2, "contact_atoms": 128, "contact_atoms_over_3.6_angstrom_from_the_semiconductors": 98, "structure_from_the_learned_potential": {"lattice_angstrom": [[-8.311, 0.0, 0.0], [-4.156, -12.467, 0.0], [-0.523, -5.992, 40.664]], "species": ["C", "C", "C", "C", "C", "C", "C", "C", "C", "C", "C", "C", "C", "C", "Sc", "Sc", "Sc", "Sc", "Sc", "Sc", "Sc", "Sc", "Sc", "Sc", "Sc", "Sc", "Sc", "Sc", "As", "As", "As", "As", "As", "As", "As", "In", "Sc", "In", "In", "In", "In", "In", "As", "As", "As", "As", "As", "As", "Al", "Al", "Al", "Al", "Al", "Al", "As", "As", "As", "As", "As", "As", "In", "In", "In", "In", "In", "In", "As", "As", "As", "As", "As", "As", "Al", "Al", "Al", "Al", "Al", "Al", "As", "As", "As", "As", "As", "As", "In", "In", "In", "In", "In", "In", "As", "As", "As", "As", "As", "As", "Al", "Al", "Al", "Al", "Al", "Al", "As", "As", "As", "As", "As", "As", "In", "In", "In", "In", "In", "In", "As", "As", "As", "As", "As", "As", "Al", "Al", "Al", "Al", "Al", "Al", "As", "As", "As", "As", "As", "As", "C", "As", "Sc", "Sc", "Sc", "Sc", "Sc", "Sc", "Sc", "Sc", "Sc", "Sc", "Sc", "Sc", "Sc", "Sc", "C", "C", "C", "C", "C", "C", "C", "C", "C", "C", "C", "C", "C", "C", "Ru", "Ru", "Ru", "Ru", "Ru", "Ru", "Ru", "Sc", "Sc", "Sc", "Sc", "Sc", "Sc", "Sc", "C", "C", "C", "C", "C", "C", "C", "C", "C", "C", "C", "C", "C", "C", "Sc", "Sc", "Sc", "Sc", "Sc", "Sc", "Sc", "Sc", "Sc", "Sc", "Sc", "Sc", "Sc", "Sc", "C", "C", "C", "C", "C", "C", "C", "C", "C", "C", "C", "C", "C", "C", "Ru", "Ru", "Ru", "Ru", "Ru", "Ru", "Ru", "Sc", "Sc", "Sc", "Sc", "Sc", "Sc", "Sc"], "cartesian_positions_angstrom": [[-1.585, -2.293, -15.681], [-8.171, -11.257, -15.68], [-7.295, -12.357, -15.679], [-5.18, -9.437, -15.679], [-4.345, -10.564, -15.675], [-6.155, -1.685, -15.684], [-6.741, -7.035, -15.658], [-9.122, -3.461, -15.671], [-6.954, -0.536, -15.675], [-4.63, -4.138, -15.676], [-7.552, -5.894, -15.654], [-3.7, -5.194, -15.666], [-10.489, -7.643, -15.664], [-9.69, -8.79, -15.662], [-3.889, -2.011, -15.165], [-4.459, -7.326, -15.143], [-7.442, -9.148, -15.086], [-10.409, -10.89, -15.095], [-6.863, -3.785, -15.076], [-0.897, -0.205, -15.056], [-9.794, -5.558, -15.032], [-7.71, -11.85, -13.392], [-4.181, -4.666, -13.399], [-1.242, -2.837, -13.356], [-7.076, -6.49, -13.312], [-4.789, -9.982, -13.36], [-6.547, -1.084, -13.325], [-10.109, -8.233, -13.297], [-3.906, -2.035, -12.601], [-4.435, -7.32, -12.579], [-10.442, -10.883, -12.529], [-7.433, -9.237, -12.522], [-6.851, -3.713, -12.492], [-9.752, -5.535, -12.386], [-0.917, -0.18, -12.427], [-2.019, -2.059, -10.47], [-8.287, -4.366, -10.408], [-6.066, -1.487, -10.39], [-10.51, -6.939, -10.164], [-6.214, -6.686, -10.25], [-10.409, -9.802, -10.117], [-6.356, -9.491, -9.991], [-8.18, -2.189, -8.688], [-8.404, -6.207, -8.512], [-4.218, -10.418, -8.703], [-4.041, -2.014, -8.711], [-4.181, -6.23, -8.608], [-8.372, -10.4, -8.59], [-8.356, -8.343, -7.199], [-8.319, -4.125, -7.14], [-4.189, -8.339, -7.265], [-4.122, -4.098, -7.336], [-4.111, -0.028, -7.259], [0.028, -0.054, -7.338], [-10.438, -8.314, -5.889], [-2.11, -4.141, -5.882], [-6.255, -8.314, -5.902], [-6.182, -4.152, -5.913], [-10.378, -12.476, -5.938], [-6.182, -12.47, -5.929], [-10.389, -10.389, -4.298], [-2.078, -6.233, -4.298], [-6.233, -10.389, -4.298], [-6.233, -6.233, -4.298], [-6.233, -2.078, -4.298], [-2.078, -2.078, -4.298], [-8.311, -10.389, -2.695], [-8.311, -6.233, -2.695], [-4.156, -10.389, -2.695], [-4.156, -6.233, -2.695], [-4.156, -2.078, -2.695], [-8.311, -2.078, -2.695], [-8.311, -8.311, -1.348], [-8.311, -4.156, -1.348], [-4.156, -8.311, -1.348], [-4.156, -4.156, -1.348], [-4.156, 0.0, -1.348], [0.0, 0.0, -1.348], [-10.389, -8.311, 0.0], [-2.078, -4.156, 0.0], [-6.233, -8.311, 0.0], [-6.233, -4.156, 0.0], [-10.389, -12.467, 0.0], [-6.233, -12.467, 0.0], [-10.389, -10.389, 1.603], [-2.078, -6.233, 1.603], [-6.233, -10.389, 1.603], [-6.233, -6.233, 1.603], [-6.233, -2.078, 1.603], [-2.078, -2.078, 1.603], [-8.311, -10.389, 3.206], [-8.311, -6.233, 3.206], [-4.156, -10.389, 3.206], [-4.156, -6.233, 3.206], [-4.156, -2.078, 3.206], [-8.311, -2.078, 3.206], [-8.311, -8.311, 4.554], [-8.311, -4.156, 4.554], [-4.156, -8.311, 4.554], [-4.156, -4.156, 4.554], [-4.156, 0.0, 4.554], [0.0, 0.0, 4.554], [-10.384, -8.256, 5.864], [-2.099, -4.09, 5.94], [-6.241, -8.379, 5.872], [-6.243, -4.186, 5.936], [-10.355, -12.48, 5.879], [-6.245, -12.506, 5.942], [-10.148, -10.345, 7.388], [-2.269, -6.192, 7.483], [-6.366, -6.341, 7.477], [-6.145, -10.421, 7.533], [-6.252, -2.068, 7.523], [-2.111, -2.059, 7.671], [-3.908, -10.533, 8.916], [-8.496, -6.123, 9.056], [-4.318, -6.444, 9.151], [-8.265, -1.89, 9.227], [-8.189, -10.313, 9.185], [-4.251, -2.197, 9.276], [-7.831, -4.044, 10.331], [-5.102, -4.38, 10.359], [-4.79, 0.01, 10.375], [-3.91, -8.635, 10.379], [-8.434, -8.132, 10.448], [-11.693, -12.288, 10.613], [-5.245, -10.078, 12.006], [-10.268, -8.741, 12.08], [-9.352, -3.703, 12.292], [-7.062, -7.144, 12.318], [-7.526, -12.421, 12.382], [-6.366, -1.897, 12.398], [-4.08, -11.59, 12.395], [-4.065, -5.158, 12.455], [-10.274, -11.725, 13.083], [-0.733, -0.999, 13.116], [-6.72, -4.469, 13.158], [-3.794, -2.581, 13.177], [-9.743, -6.198, 13.19], [-7.546, -9.732, 13.188], [-4.484, -7.757, 13.234], [-4.647, -10.691, 14.605], [-10.104, -8.881, 14.816], [-9.405, -3.557, 14.9], [-7.122, -7.114, 14.923], [-7.639, -12.435, 14.939], [-6.456, -1.815, 14.962], [-4.097, -5.244, 15.007], [-10.712, -10.982, 15.425], [-1.193, -0.273, 15.437], [-6.934, -10.314, 15.433], [-4.013, -8.563, 15.442], [-3.293, -3.146, 15.498], [-10.158, -5.642, 15.49], [-9.356, -6.797, 15.476], [-8.723, -1.435, 15.477], [-9.945, -12.15, 15.469], [-4.213, -2.096, 15.507], [-7.835, -9.23, 15.469], [-4.815, -7.398, 15.495], [-6.372, -5.022, 15.528], [-7.188, -3.894, 15.532], [-8.614, -8.034, 17.118], [-11.555, -9.785, 17.074], [-6.045, -11.465, 17.079], [-7.997, -2.672, 17.161], [-5.066, -0.917, 17.144], [-2.49, -4.349, 17.153], [-5.634, -6.248, 17.156], [-8.845, -10.7, 17.114], [-11.824, -12.436, 17.108], [-2.32, -1.683, 17.148], [-8.256, -5.357, 17.168], [-5.274, -3.576, 17.205], [-2.934, -7.08, 17.129], [-5.885, -8.883, 17.097], [-7.784, -9.208, 18.707], [-10.736, -10.973, 18.7], [-1.208, -0.252, 18.726], [-7.174, -3.853, 18.752], [-4.204, -2.059, 18.735], [-10.132, -5.62, 18.735], [-4.804, -7.415, 18.738], [-9.36, -6.808, 18.73], [-4.0, -8.573, 18.716], [-6.95, -10.347, 18.698], [-8.748, -1.435, 18.743], [-9.94, -12.139, 18.72], [-3.382, -3.213, 18.734], [-6.383, -5.029, 18.755], [-10.058, -8.891, 19.48], [-4.691, -10.652, 19.49], [-7.65, -12.435, 19.464], [-9.442, -3.525, 19.521], [-6.491, -1.756, 19.51], [-4.091, -5.324, 19.49], [-7.082, -7.124, 19.498], [-7.379, -9.788, 20.954], [-10.328, -11.547, 20.955], [-0.837, -0.848, 20.991], [-6.772, -4.437, 20.98], [-3.818, -2.648, 20.963], [-9.732, -6.208, 20.961], [-4.403, -7.995, 20.986], [-8.058, -11.863, 21.728], [-6.86, -1.156, 21.747], [-1.528, -2.944, 21.747], [-7.467, -6.524, 21.739], [-4.499, -4.742, 21.736], [-10.426, -8.289, 21.727], [-5.109, -10.09, 21.741], [-9.644, -9.465, 21.733], [-4.272, -11.228, 21.746], [-3.111, -0.566, 21.724], [-9.04, -4.112, 21.752], [-6.083, -2.339, 21.747], [-3.694, -5.904, 21.735], [-6.685, -7.703, 21.737], [-8.866, -10.671, 23.343], [-11.7, -12.362, 23.346], [-2.397, -1.801, 23.336], [-8.256, -5.312, 23.343], [-5.3, -3.549, 23.339], [-2.819, -7.043, 23.331], [-5.988, -8.952, 23.33], [-4.985, -0.87, 23.345], [-7.973, -2.605, 23.331], [-2.618, -4.428, 23.331], [-8.56, -7.992, 23.337], [-5.572, -6.248, 23.323], [-11.536, -9.721, 23.33], [-6.17, -11.601, 23.331]]}, "structure_relaxed_in_r2scan": {"lattice_angstrom": [[-8.311, 0.0, 0.0], [-4.156, -12.467, 0.0], [-0.526, -5.987, 40.666]], "species": ["C", "C", "C", "C", "C", "C", "C", "C", "C", "C", "C", "C", "C", "C", "Sc", "Sc", "Sc", "Sc", "Sc", "Sc", "Sc", "Sc", "Sc", "Sc", "Sc", "Sc", "Sc", "Sc", "As", "As", "As", "As", "As", "As", "As", "In", "Sc", "In", "In", "In", "In", "In", "As", "As", "As", "As", "As", "As", "Al", "Al", "Al", "Al", "Al", "Al", "As", "As", "As", "As", "As", "As", "In", "In", "In", "In", "In", "In", "As", "As", "As", "As", "As", "As", "Al", "Al", "Al", "Al", "Al", "Al", "As", "As", "As", "As", "As", "As", "In", "In", "In", "In", "In", "In", "As", "As", "As", "As", "As", "As", "Al", "Al", "Al", "Al", "Al", "Al", "As", "As", "As", "As", "As", "As", "In", "In", "In", "In", "In", "In", "As", "As", "As", "As", "As", "As", "Al", "Al", "Al", "Al", "Al", "Al", "As", "As", "As", "As", "As", "As", "C", "As", "Sc", "Sc", "Sc", "Sc", "Sc", "Sc", "Sc", "Sc", "Sc", "Sc", "Sc", "Sc", "Sc", "Sc", "C", "C", "C", "C", "C", "C", "C", "C", "C", "C", "C", "C", "C", "C", "Ru", "Ru", "Ru", "Ru", "Ru", "Ru", "Ru", "Sc", "Sc", "Sc", "Sc", "Sc", "Sc", "Sc", "C", "C", "C", "C", "C", "C", "C", "C", "C", "C", "C", "C", "C", "C", "Sc", "Sc", "Sc", "Sc", "Sc", "Sc", "Sc", "Sc", "Sc", "Sc", "Sc", "Sc", "Sc", "Sc", "C", "C", "C", "C", "C", "C", "C", "C", "C", "C", "C", "C", "C", "C", "Ru", "Ru", "Ru", "Ru", "Ru", "Ru", "Ru", "Sc", "Sc", "Sc", "Sc", "Sc", "Sc", "Sc"], "cartesian_positions_angstrom": [[-1.573, -2.305, -15.689], [-8.145, -11.259, -15.695], [-7.29, -12.36, -15.708], [-5.178, -9.44, -15.706], [-4.374, -10.575, -15.692], [-6.164, -1.692, -15.703], [-6.748, -7.024, -15.665], [-9.117, -3.459, -15.672], [-6.946, -0.545, -15.687], [-4.605, -4.131, -15.7], [-7.555, -5.897, -15.655], [-3.721, -5.209, -15.694], [-10.478, -7.643, -15.686], [-9.699, -8.788, -15.674], [-3.875, -2.004, -15.174], [-4.459, -7.336, -15.144], [-7.436, -9.143, -15.093], [-10.4, -10.892, -15.128], [-6.838, -3.796, -15.075], [-0.896, -0.214, -15.058], [-9.804, -5.55, -15.049], [-7.713, -11.848, -13.39], [-4.182, -4.671, -13.381], [-1.229, -2.855, -13.327], [-7.084, -6.477, -13.294], [-4.781, -9.997, -13.375], [-6.531, -1.078, -13.341], [-10.122, -8.249, -13.306], [-3.9, -2.019, -12.621], [-4.438, -7.366, -12.573], [-10.444, -10.894, -12.549], [-7.382, -9.271, -12.528], [-6.831, -3.688, -12.48], [-9.746, -5.568, -12.409], [-0.91, -0.217, -12.413], [-1.996, -2.136, -10.447], [-8.275, -4.395, -10.418], [-6.11, -1.503, -10.413], [-10.507, -6.949, -10.172], [-6.261, -6.645, -10.245], [-10.386, -9.802, -10.13], [-6.362, -9.415, -9.914], [-8.16, -2.185, -8.641], [-8.432, -6.215, -8.483], [-4.206, -10.415, -8.7], [-4.061, -2.031, -8.73], [-4.195, -6.203, -8.625], [-8.371, -10.423, -8.575], [-8.361, -8.356, -7.194], [-8.314, -4.136, -7.128], [-4.19, -8.32, -7.281], [-4.116, -4.096, -7.338], [-4.126, -0.055, -7.262], [0.017, -0.047, -7.322], [-10.444, -8.312, -5.882], [-2.108, -4.14, -5.875], [-6.255, -8.312, -5.898], [-6.175, -4.156, -5.906], [-10.384, -12.475, -5.926], [-6.198, -12.47, -5.922], [-10.389, -10.389, -4.298], [-2.078, -6.233, -4.298], [-6.233, -10.389, -4.298], [-6.233, -6.233, -4.298], [-6.233, -2.078, -4.298], [-2.078, -2.078, -4.298], [-8.311, -10.389, -2.695], [-8.311, -6.233, -2.695], [-4.156, -10.389, -2.695], [-4.156, -6.233, -2.695], [-4.156, -2.078, -2.695], [-8.311, -2.078, -2.695], [-8.311, -8.311, -1.348], [-8.311, -4.156, -1.348], [-4.156, -8.311, -1.348], [-4.156, -4.156, -1.348], [-4.156, 0.0, -1.348], [0.0, 0.0, -1.348], [-10.389, -8.311, 0.0], [-2.078, -4.156, 0.0], [-6.233, -8.311, 0.0], [-6.233, -4.156, 0.0], [-10.389, -12.467, 0.0], [-6.233, -12.467, 0.0], [-10.389, -10.389, 1.603], [-2.078, -6.233, 1.603], [-6.233, -10.389, 1.603], [-6.233, -6.233, 1.603], [-6.233, -2.078, 1.603], [-2.078, -2.078, 1.603], [-8.311, -10.389, 3.206], [-8.311, -6.233, 3.206], [-4.156, -10.389, 3.206], [-4.156, -6.233, 3.206], [-4.156, -2.078, 3.206], [-8.311, -2.078, 3.206], [-8.311, -8.311, 4.554], [-8.311, -4.156, 4.554], [-4.156, -8.311, 4.554], [-4.156, -4.156, 4.554], [-4.156, 0.0, 4.554], [0.0, 0.0, 4.554], [-10.384, -8.254, 5.866], [-2.098, -4.082, 5.941], [-6.242, -8.375, 5.874], [-6.245, -4.191, 5.944], [-10.353, -12.463, 5.885], [-6.246, -12.507, 5.947], [-10.141, -10.33, 7.407], [-2.251, -6.188, 7.474], [-6.364, -6.352, 7.491], [-6.165, -10.415, 7.526], [-6.248, -2.061, 7.505], [-2.102, -2.059, 7.671], [-3.928, -10.513, 8.9], [-8.497, -6.121, 9.062], [-4.297, -6.428, 9.145], [-8.262, -1.866, 9.214], [-8.185, -10.313, 9.203], [-4.251, -2.196, 9.254], [-7.824, -4.027, 10.324], [-5.11, -4.37, 10.356], [-4.806, -0.006, 10.387], [-3.903, -8.618, 10.36], [-8.421, -8.127, 10.461], [-11.68, -12.25, 10.592], [-5.246, -10.051, 11.975], [-10.253, -8.742, 12.106], [-9.331, -3.705, 12.295], [-7.029, -7.148, 12.287], [-7.507, -12.4, 12.372], [-6.327, -1.907, 12.373], [-4.068, -11.556, 12.393], [-4.072, -5.145, 12.458], [-10.274, -11.728, 13.096], [-0.73, -0.987, 13.118], [-6.717, -4.459, 13.16], [-3.805, -2.578, 13.207], [-9.755, -6.177, 13.196], [-7.51, -9.751, 13.197], [-4.464, -7.75, 13.223], [-4.628, -10.699, 14.602], [-10.089, -8.87, 14.864], [-9.402, -3.527, 14.906], [-7.115, -7.089, 14.9], [-7.644, -12.447, 14.939], [-6.448, -1.825, 14.942], [-4.11, -5.254, 15.014], [-10.71, -10.978, 15.438], [-1.202, -0.284, 15.434], [-6.945, -10.333, 15.448], [-4.019, -8.545, 15.439], [-3.318, -3.154, 15.521], [-10.162, -5.639, 15.495], [-9.346, -6.768, 15.481], [-8.699, -1.413, 15.461], [-9.96, -12.149, 15.478], [-4.204, -2.084, 15.531], [-7.79, -9.215, 15.472], [-4.844, -7.408, 15.498], [-6.358, -4.989, 15.52], [-7.222, -3.905, 15.506], [-8.484, -7.958, 17.101], [-11.596, -9.807, 17.062], [-6.03, -11.457, 17.076], [-7.964, -2.643, 17.148], [-5.113, -0.94, 17.131], [-2.48, -4.337, 17.136], [-5.721, -6.295, 17.149], [-8.838, -10.687, 17.12], [-11.822, -12.439, 17.116], [-2.344, -1.661, 17.162], [-8.263, -5.303, 17.173], [-5.25, -3.61, 17.207], [-2.927, -7.075, 17.147], [-5.861, -8.893, 17.103], [-7.754, -9.194, 18.7], [-10.741, -10.961, 18.694], [-1.213, -0.249, 18.722], [-7.164, -3.84, 18.756], [-4.2, -2.053, 18.725], [-10.126, -5.608, 18.717], [-4.794, -7.404, 18.725], [-9.343, -6.798, 18.718], [-4.008, -8.58, 18.709], [-6.949, -10.361, 18.687], [-8.751, -1.435, 18.738], [-9.948, -12.135, 18.705], [-3.391, -3.226, 18.725], [-6.392, -5.028, 18.753], [-10.038, -8.881, 19.453], [-4.68, -10.651, 19.494], [-7.66, -12.429, 19.465], [-9.438, -3.512, 19.513], [-6.479, -1.755, 19.51], [-4.092, -5.325, 19.486], [-7.073, -7.115, 19.509], [-7.365, -9.79, 20.951], [-10.331, -11.531, 20.951], [-0.833, -0.849, 20.984], [-6.77, -4.431, 20.996], [-3.813, -2.642, 20.953], [-9.725, -6.205, 20.947], [-4.392, -7.988, 20.976], [-8.06, -11.853, 21.72], [-6.858, -1.148, 21.75], [-1.531, -2.93, 21.745], [-7.468, -6.52, 21.74], [-4.486, -4.734, 21.729], [-10.416, -8.284, 21.716], [-5.095, -10.074, 21.742], [-9.64, -9.465, 21.719], [-4.28, -11.239, 21.747], [-3.116, -0.562, 21.718], [-9.056, -4.115, 21.741], [-6.081, -2.337, 21.744], [-3.69, -5.91, 21.731], [-6.679, -7.703, 21.744], [-8.864, -10.67, 23.349], [-11.67, -12.342, 23.35], [-2.448, -1.823, 23.335], [-8.321, -5.351, 23.347], [-5.232, -3.507, 23.343], [-2.764, -7.013, 23.326], [-6.013, -8.967, 23.336], [-4.992, -0.849, 23.315], [-7.98, -2.606, 23.303], [-2.612, -4.422, 23.302], [-8.544, -8.007, 23.313], [-5.563, -6.241, 23.295], [-11.555, -9.684, 23.3], [-6.139, -11.628, 23.303]]}}, {"contact_face": "(101)", "contact_strains_percent": [2.6, -2.5], "area_angstrom2": 86.3, "formula": "C48Al20As41In20Ru12Sc46", "electron_barrier_eV": 0.28, "hole_barrier_eV": 1.08, "interface_energy_J_per_m2": 0.22, "rough_electron_barriers_at_the_semiconductors_upper_and_lower_faces_from_the_field_in_its_middle_eV": [0.23, 0.33], "depth_of_the_deepest_atom_whose_bonding_differs_from_the_bulks_angstrom": 4.4, "k_mesh": [4, 4, 1], "largest_force_eV_per_angstrom": 0.115, "relaxation_settled": true, "thickest_mixed_layer_angstrom": 1.1, "contact_atoms": 106, "contact_atoms_over_3.6_angstrom_from_the_semiconductors": 77, "structure_from_the_learned_potential": {"lattice_angstrom": [[4.156, 8.311, 0.0], [-8.311, 4.156, 0.0], [0.963, 1.215, 39.05]], "species": ["Sc", "Sc", "Sc", "C", "C", "C", "C", "C", "C", "Ru", "Ru", "Ru", "C", "C", "C", "C", "C", "C", "Sc", "Sc", "Sc", "Sc", "Sc", "Sc", "Sc", "Sc", "Sc", "As", "As", "Sc", "As", "As", "In", "As", "In", "In", "In", "In", "Al", "Al", "Al", "Al", "Al", "As", "As", "As", "As", "As", "In", "In", "In", "In", "In", "As", "As", "As", "As", "As", "Al", "Al", "Al", "Al", "Al", "As", "As", "As", "As", "As", "In", "In", "In", "In", "In", "As", "As", "As", "As", "As", "Al", "Al", "Al", "Al", "Al", "As", "As", "As", "As", "As", "In", "In", "In", "In", "In", "As", "As", "As", "As", "As", "Al", "Al", "Al", "Al", "Al", "As", "As", "As", "As", "As", "As", "Sc", "Sc", "Sc", "Sc", "Sc", "Sc", "Sc", "Sc", "Sc", "C", "C", "C", "C", "C", "C", "Ru", "Ru", "Ru", "C", "C", "C", "C", "C", "C", "Sc", "Sc", "Sc", "Sc", "Sc", "Sc", "Sc", "Sc", "Sc", "C", "C", "C", "C", "C", "C", "Ru", "Ru", "Ru", "C", "C", "C", "C", "C", "C", "Sc", "Sc", "Sc", "Sc", "Sc", "Sc", "Sc", "Sc", "Sc", "C", "C", "C", "C", "C", "C", "Ru", "Ru", "Ru", "C", "C", "C", "C", "C", "C", "Sc", "Sc", "Sc", "Sc", "Sc", "Sc"], "cartesian_positions_angstrom": [[-1.479, 11.744, -14.72], [-1.538, 4.813, -14.733], [2.64, 6.266, -14.722], [-1.563, 7.157, -14.184], [-7.022, 5.338, -14.211], [-5.663, 5.777, -14.175], [-2.916, 6.696, -14.17], [1.263, 8.075, -14.112], [2.647, 8.53, -14.112], [-0.633, 9.116, -13.771], [-0.623, 2.188, -13.837], [-4.794, 7.767, -13.802], [1.616, 4.678, -13.367], [0.254, 4.188, -13.363], [-3.909, 9.759, -13.338], [-2.522, 10.184, -13.276], [-2.51, 3.143, -13.221], [-3.872, 2.671, -13.147], [0.148, 6.471, -12.82], [-3.922, 5.018, -12.77], [4.524, 7.93, -12.822], [-2.649, 8.099, -12.273], [1.593, 2.599, -12.294], [1.681, 9.242, -12.12], [2.92, 5.432, -11.58], [-1.057, 3.713, -11.558], [-1.171, 10.607, -11.362], [-2.058, 5.948, -10.932], [-6.03, 4.706, -10.794], [-4.426, 6.738, -9.891], [1.286, 4.108, -9.919], [-3.287, 9.222, -9.748], [0.788, 7.014, -9.801], [-4.043, 2.182, -8.878], [3.966, 7.662, -9.782], [-1.858, 6.143, -8.226], [-1.328, 2.067, -9.039], [-6.454, 6.156, -8.026], [-4.085, 4.242, -7.466], [-3.986, 8.137, -7.438], [-0.031, 0.079, -7.195], [-0.017, 4.133, -7.489], [0.059, 8.468, -7.472], [-6.168, 4.105, -5.94], [-6.166, 8.387, -6.049], [2.034, 8.318, -5.936], [-2.06, 4.125, -5.908], [-1.993, 8.346, -5.974], [-2.078, 10.389, -4.298], [-6.233, 6.233, -4.298], [2.078, 6.233, -4.298], [-2.078, 2.078, -4.298], [-2.078, 6.233, -4.298], [-4.156, 2.078, -2.695], [-4.156, 6.233, -2.695], [-4.156, 10.389, -2.695], [0.0, 2.078, -2.695], [0.0, 6.233, -2.695], [-4.156, 4.156, -1.348], [-4.156, 8.311, -1.348], [0.0, 0.0, -1.348], [0.0, 4.156, -1.348], [0.0, 8.311, -1.348], [-6.233, 4.156, 0.0], [-6.233, 8.311, 0.0], [2.078, 8.311, 0.0], [-2.078, 4.156, 0.0], [-2.078, 8.311, 0.0], [-2.078, 10.389, 1.603], [-6.233, 6.233, 1.603], [2.078, 6.233, 1.603], [-2.078, 2.078, 1.603], [-2.078, 6.233, 1.603], [-4.156, 2.078, 3.206], [-4.156, 6.233, 3.206], [-4.156, 10.389, 3.206], [0.0, 2.078, 3.206], [0.0, 6.233, 3.206], [-4.156, 4.156, 4.554], [-4.156, 8.311, 4.554], [0.0, 0.0, 4.554], [0.0, 4.156, 4.554], [0.0, 8.311, 4.554], [-6.239, 4.152, 5.894], [-6.237, 8.349, 5.922], [2.084, 8.286, 5.902], [-2.078, 4.131, 5.935], [-2.076, 8.298, 5.892], [-6.218, 6.243, 7.459], [-2.106, 10.379, 7.472], [-2.049, 6.236, 7.5], [-2.084, 2.021, 7.517], [2.067, 6.262, 7.561], [-4.149, 6.221, 9.078], [-0.044, 10.3, 9.08], [0.04, 2.089, 9.095], [-4.144, 10.34, 9.151], [-0.019, 6.286, 9.199], [-4.008, 4.102, 10.331], [-8.026, 4.163, 10.377], [0.033, 4.162, 10.458], [-4.273, 8.23, 10.508], [-0.454, 8.323, 10.565], [-5.988, 4.015, 11.742], [-2.032, 4.082, 11.853], [2.073, 4.276, 11.99], [-2.466, 8.021, 12.172], [3.216, 8.334, 12.49], [0.775, 8.865, 12.59], [-4.13, 9.917, 13.365], [-4.122, 3.043, 13.398], [0.009, 4.161, 13.566], [-2.643, 5.742, 14.053], [-6.951, 4.333, 14.176], [1.462, 6.894, 14.185], [-1.346, 8.625, 14.656], [-1.455, 1.635, 14.7], [-5.581, 7.223, 14.688], [-2.796, 10.492, 15.123], [-1.412, 10.928, 15.168], [-5.535, 9.503, 15.205], [-2.806, 3.565, 15.211], [-1.44, 3.986, 15.266], [1.391, 4.867, 15.277], [-4.663, 4.576, 15.701], [-0.512, 5.924, 15.741], [3.651, 7.285, 15.828], [-3.78, 6.565, 15.96], [-2.4, 7.018, 15.999], [1.743, 8.349, 16.044], [-6.586, 5.626, 16.052], [0.379, 7.909, 16.071], [0.346, 0.992, 16.075], [-3.77, 8.851, 16.597], [-3.803, 1.935, 16.633], [0.352, 3.28, 16.643], [1.709, 6.182, 17.293], [-6.593, 3.452, 17.256], [-2.464, 4.85, 17.259], [-1.119, 0.807, 17.892], [-5.26, 6.359, 17.86], [-1.116, 7.744, 17.872], [-2.492, 2.692, 18.444], [1.681, 4.06, 18.461], [-2.485, 9.618, 18.444], [-5.29, 8.664, 18.456], [-1.143, 10.063, 18.445], [-1.153, 3.134, 18.467], [-4.389, 3.72, 18.864], [-0.24, 5.099, 18.869], [-4.38, 10.637, 18.874], [-3.488, 5.69, 19.287], [0.666, 7.074, 19.291], [-7.637, 4.3, 19.29], [2.007, 7.515, 19.303], [-6.299, 4.753, 19.286], [-2.144, 6.135, 19.295], [0.64, 9.398, 19.865], [0.646, 2.469, 19.861], [-3.509, 8.011, 19.856], [1.983, 5.372, 20.483], [-2.162, 10.919, 20.481], [-2.176, 3.992, 20.487], [3.324, 8.279, 21.096], [-4.983, 5.507, 21.091], [-0.829, 6.894, 21.095], [-2.204, 1.849, 21.673], [-6.354, 7.385, 21.656], [-2.203, 8.776, 21.661], [-5.015, 7.832, 21.658], [-0.862, 9.217, 21.671], [-0.866, 2.294, 21.676], [-4.1, 2.869, 22.106], [0.042, 4.249, 22.102], [-4.102, 9.805, 22.089], [-3.202, 4.83, 22.515], [0.947, 6.236, 22.503], [-3.201, 11.776, 22.493], [2.286, 6.687, 22.493], [-6.012, 3.909, 22.516], [-1.859, 5.276, 22.51], [0.926, 8.555, 23.085], [-7.381, 5.776, 23.069], [-3.227, 7.158, 23.065], [2.271, 4.559, 23.667], [-1.895, 10.097, 23.693], [-1.891, 3.122, 23.747]]}, "structure_relaxed_in_r2scan": {"lattice_angstrom": [[4.156, 8.311, 0.0], [-8.311, 4.156, 0.0], [0.935, 1.136, 39.113]], "species": ["Sc", "Sc", "Sc", "C", "C", "C", "C", "C", "C", "Ru", "Ru", "Ru", "C", "C", "C", "C", "C", "C", "Sc", "Sc", "Sc", "Sc", "Sc", "Sc", "Sc", "Sc", "Sc", "As", "As", "Sc", "As", "As", "In", "As", "In", "In", "In", "In", "Al", "Al", "Al", "Al", "Al", "As", "As", "As", "As", "As", "In", "In", "In", "In", "In", "As", "As", "As", "As", "As", "Al", "Al", "Al", "Al", "Al", "As", "As", "As", "As", "As", "In", "In", "In", "In", "In", "As", "As", "As", "As", "As", "Al", "Al", "Al", "Al", "Al", "As", "As", "As", "As", "As", "In", "In", "In", "In", "In", "As", "As", "As", "As", "As", "Al", "Al", "Al", "Al", "Al", "As", "As", "As", "As", "As", "As", "Sc", "Sc", "Sc", "Sc", "Sc", "Sc", "Sc", "Sc", "Sc", "C", "C", "C", "C", "C", "C", "Ru", "Ru", "Ru", "C", "C", "C", "C", "C", "C", "Sc", "Sc", "Sc", "Sc", "Sc", "Sc", "Sc", "Sc", "Sc", "C", "C", "C", "C", "C", "C", "Ru", "Ru", "Ru", "C", "C", "C", "C", "C", "C", "Sc", "Sc", "Sc", "Sc", "Sc", "Sc", "Sc", "Sc", "Sc", "C", "C", "C", "C", "C", "C", "Ru", "Ru", "Ru", "C", "C", "C", "C", "C", "C", "Sc", "Sc", "Sc", "Sc", "Sc", "Sc"], "cartesian_positions_angstrom": [[-1.432, 11.784, -14.768], [-1.503, 4.845, -14.786], [2.682, 6.307, -14.774], [-1.536, 7.204, -14.221], [-6.972, 5.39, -14.244], [-5.626, 5.836, -14.227], [-2.885, 6.756, -14.226], [1.299, 8.129, -14.128], [2.685, 8.589, -14.154], [-0.598, 9.155, -13.766], [-0.574, 2.233, -13.844], [-4.762, 7.818, -13.845], [1.657, 4.707, -13.425], [0.307, 4.224, -13.431], [-3.858, 9.802, -13.399], [-2.476, 10.212, -13.338], [-2.47, 3.184, -13.277], [-3.82, 2.713, -13.2], [0.182, 6.499, -12.87], [-3.869, 5.055, -12.785], [4.571, 7.954, -12.855], [-2.63, 8.139, -12.317], [1.645, 2.623, -12.324], [1.715, 9.299, -12.164], [2.958, 5.472, -11.597], [-0.981, 3.768, -11.6], [-1.15, 10.622, -11.379], [-2.001, 6.008, -10.972], [-5.963, 4.726, -10.846], [-4.376, 6.754, -9.881], [1.364, 4.113, -9.962], [-3.233, 9.288, -9.796], [0.744, 7.009, -9.882], [-4.036, 2.098, -8.853], [4.028, 7.714, -9.852], [-1.917, 6.034, -8.265], [-1.326, 2.155, -9.138], [-6.45, 6.199, -8.051], [-4.121, 4.196, -7.498], [-3.981, 8.148, -7.488], [-0.034, 0.077, -7.216], [-0.104, 4.143, -7.382], [0.046, 8.391, -7.466], [-6.184, 4.112, -5.941], [-6.195, 8.392, -6.037], [2.037, 8.308, -5.933], [-2.129, 4.104, -5.847], [-2.017, 8.342, -5.969], [-2.078, 10.389, -4.298], [-6.233, 6.233, -4.298], [2.078, 6.233, -4.298], [-2.078, 2.078, -4.298], [-2.078, 6.233, -4.298], [-4.156, 2.078, -2.695], [-4.156, 6.233, -2.695], [-4.156, 10.389, -2.695], [0.0, 2.078, -2.695], [0.0, 6.233, -2.695], [-4.156, 4.156, -1.348], [-4.156, 8.311, -1.348], [0.0, 0.0, -1.348], [0.0, 4.156, -1.348], [0.0, 8.311, -1.348], [-6.233, 4.156, 0.0], [-6.233, 8.311, 0.0], [2.078, 8.311, 0.0], [-2.078, 4.156, 0.0], [-2.078, 8.311, 0.0], [-2.078, 10.389, 1.603], [-6.233, 6.233, 1.603], [2.078, 6.233, 1.603], [-2.078, 2.078, 1.603], [-2.078, 6.233, 1.603], [-4.156, 2.078, 3.206], [-4.156, 6.233, 3.206], [-4.156, 10.389, 3.206], [0.0, 2.078, 3.206], [0.0, 6.233, 3.206], [-4.156, 4.156, 4.554], [-4.156, 8.311, 4.554], [0.0, 0.0, 4.554], [0.0, 4.156, 4.554], [0.0, 8.311, 4.554], [-6.238, 4.153, 5.89], [-6.238, 8.353, 5.913], [2.084, 8.29, 5.893], [-2.08, 4.146, 5.934], [-2.077, 8.302, 5.886], [-6.228, 6.246, 7.457], [-2.095, 10.381, 7.476], [-2.058, 6.251, 7.516], [-2.08, 2.026, 7.508], [2.065, 6.266, 7.559], [-4.168, 6.234, 9.083], [-0.031, 10.299, 9.08], [0.032, 2.112, 9.084], [-4.144, 10.347, 9.132], [-0.022, 6.303, 9.197], [-4.026, 4.108, 10.335], [-8.035, 4.177, 10.365], [0.022, 4.184, 10.46], [-4.288, 8.25, 10.517], [-0.446, 8.333, 10.601], [-6.012, 4.063, 11.727], [-2.044, 4.078, 11.846], [2.058, 4.372, 11.983], [-2.466, 8.046, 12.152], [3.245, 8.33, 12.478], [0.786, 8.906, 12.608], [-4.104, 9.941, 13.36], [-4.144, 3.064, 13.387], [-0.0, 4.164, 13.566], [-2.636, 5.744, 14.064], [-6.935, 4.36, 14.184], [1.465, 6.872, 14.154], [-1.335, 8.616, 14.641], [-1.436, 1.636, 14.674], [-5.601, 7.235, 14.669], [-2.776, 10.494, 15.159], [-1.419, 10.937, 15.163], [-5.539, 9.509, 15.222], [-2.808, 3.589, 15.197], [-1.458, 3.965, 15.289], [1.403, 4.865, 15.3], [-4.659, 4.598, 15.678], [-0.512, 5.922, 15.71], [3.647, 7.293, 15.815], [-3.77, 6.576, 15.946], [-2.393, 7.014, 16.008], [1.743, 8.349, 16.018], [-6.588, 5.618, 16.06], [0.396, 7.908, 16.051], [0.359, 0.978, 16.08], [-3.78, 8.864, 16.605], [-3.794, 1.958, 16.629], [0.342, 3.29, 16.639], [1.697, 6.166, 17.295], [-6.582, 3.446, 17.27], [-2.447, 4.859, 17.277], [-1.119, 0.796, 17.889], [-5.264, 6.357, 17.864], [-1.105, 7.741, 17.865], [-2.487, 2.695, 18.439], [1.679, 4.053, 18.462], [-2.481, 9.614, 18.436], [-5.288, 8.663, 18.439], [-1.132, 10.063, 18.433], [-1.145, 3.138, 18.464], [-4.389, 3.738, 18.806], [-0.238, 5.103, 18.862], [-4.384, 10.654, 18.814], [-3.486, 5.692, 19.279], [0.673, 7.068, 19.291], [-7.632, 4.298, 19.279], [2.013, 7.515, 19.284], [-6.293, 4.748, 19.289], [-2.14, 6.139, 19.288], [0.641, 9.401, 19.87], [0.646, 2.467, 19.867], [-3.509, 8.015, 19.864], [2.0, 5.367, 20.481], [-2.157, 10.909, 20.476], [-2.183, 3.976, 20.486], [3.331, 8.262, 21.098], [-4.978, 5.487, 21.095], [-0.823, 6.878, 21.098], [-2.197, 1.826, 21.689], [-6.351, 7.372, 21.666], [-2.198, 8.762, 21.672], [-5.008, 7.818, 21.669], [-0.853, 9.209, 21.672], [-0.854, 2.277, 21.686], [-4.093, 2.846, 22.128], [0.048, 4.234, 22.096], [-4.094, 9.785, 22.11], [-3.19, 4.802, 22.528], [0.954, 6.212, 22.508], [-3.191, 11.752, 22.504], [2.299, 6.667, 22.506], [-5.996, 3.886, 22.52], [-1.844, 5.252, 22.511], [0.924, 8.53, 23.099], [-7.367, 5.759, 23.086], [-3.221, 7.138, 23.079], [2.27, 4.534, 23.666], [-1.882, 10.071, 23.689], [-1.88, 3.089, 23.736]]}}], "notes_on_the_results": {"notes": ["in cell 1 the two interfaces together are rich in the semiconductor's anions, as the search could choose among a face's endings and add atoms; a real contact with fewer to draw on could have another barrier", "in 1 of its 2 cells the two crystals have mixed, so the interface isn't abrupt: the barrier there is that of the mixed layer found, and not of the contact's own crystal and face, and the interface energy includes the heat of that reaction, as far as this thin cell and short search let it go", "the search could add or remove atoms at the chemical potentials given, as if from a reservoir, and the interface energy includes what that gained; had the two crystals been their only source, with pure elements left over or the alloy's proportions shifted, the same cells would give 1.18 J/m², or less if those elements reacted in turn", "along (001) this ordered alloy is a stack of pure planes, and the search tried only three of each face's four endings, so which parent compound's layer meets the contact, and a surplus of up to a plane, may come from that limit or from only a slight preference"]}, "run_times": ["structure search with the learned potential PET-MAD, 3 runs (187 to 232 atoms): 620 to 878 s each on 16 vCPUs (Intel Xeon).", "r²SCAN relaxation in our DFT code (232 atoms): 723 s on 60 vCPUs (Intel Xeon).", "r²SCAN single point in our DFT code (232 atoms): 677 s on 60 vCPUs (Intel Xeon).", "r²SCAN relaxation in our DFT code (187 atoms): 401 s on 16 vCPUs (AMD EPYC).", "r²SCAN single point in our DFT code (187 atoms): 278 s on 60 vCPUs (AMD EPYC)."]}